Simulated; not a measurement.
{"formula": "BiPSe4", "space_group": "C2/c", "property": "effective masses", "method": {"name": "r²SCAN+rVV10 without spin–orbit coupling or phonons, as the bare bands' conductivity masses, averaged over each edge's carriers at 300 K", "program": "Our DFT code and BoltzTraP2 26.3.1", "known_error": "Without spin–orbit coupling, masses in compounds of Tl, Pb, Bi, Po or At can be far off, and in our tests on two lead chalcogenides were about four times the measured ones or more."}, "notes": ["A carrier's mass is the harmonic mean over directions.", "The distance to the next band is the least at one k-point, among the states within 0.1 eV of the edge.", "Spin–orbit coupling on its heavy atoms can change the masses markedly.", "Coordinates of k are in the reciprocal axes of the conventional cell.", "The remaining notes are on the crystal's structure and ground state.", "Without spin–orbit coupling, the gap in r²SCAN+rVV10 of a compound of Pb, Bi or Po can be far wider than the real one, as it is in PbTe and Bi₂Te₃.", "With spin–orbit coupling a gap in r²SCAN+rVV10 is usually too narrow, so it needn't be nearer the real one than the gap without."], "values": {"electron_mass_mₑ": 0.5, "electron_masses_by_direction_mₑ": {"at 9° from [10−1]": 0.22, "at 9° from [101]": 0.99, "along b": 2.2}, "electron_density_of_states_mass_mₑ": 1.1, "effective_density_of_conduction_states_at_300_K_per_cm3": 2.9e+19, "conduction_bottom_at": "near k = (0.45, 0, −0.5)", "distance_to_the_next_conduction_band_eV": 0.53, "hole_mass_mₑ": 1.2, "hole_masses_by_direction_mₑ": {"at 5° from the normal to the bc plane": 0.8, "along b": 1.5, "at 5° from c": 1.9}, "hole_density_of_states_mass_mₑ": 2.8, "effective_density_of_valence_states_at_300_K_per_cm3": 1.2e+20, "valence_top_at": "near k = (0.15, 0, −0.19)", "distance_to_the_next_valence_band_eV": 0.02}, "structure": {"cell": {"a": 6.839, "b": 12.096, "c": 9.357, "beta": 109.14}, "sites": [["Bi", "4e", 0, 0.1587, 0.25], ["P", "4e", 0, 0.6085, 0.25], ["Se", "8f", 0.0682, 0.2874, 0.5789], ["Se", "8f", 0.2236, 0.0018, 0.1525]], "relaxed_in": "r²SCAN+rVV10", "starting_structure": "a calculated one from the Alexandria database"}, "ground_state": {"method": "r²SCAN+rVV10", "program": "our DFT code", "energy_above_hull_meV_per_atom": 133, "magnetic_order": "none"}, "repeats": [{"of": "a calculation of effective masses", "report": ["Carrier masses, on the structure that our DFT code relaxed, by BoltzTraP2 on VASP's bands in r²SCAN+rVV10 without spin–orbit coupling, whose gap is 0.84 eV. They are averaged over the carriers in all of a band edge's valleys at 300 K, with one relaxation time. Below, k is in the reciprocal axes of the conventional cell.", "Electrons, whose edge lies at a point near k = (0.45, 0, −0.5): 0.22 mₑ at 9° from [10−1], 0.98 at 9° from [101] and 2.18 along b, with a harmonic mean of 0.50. Their density-of-states mass, with all bands and valleys, is 1.09 mₑ. At the edge's own wavevector, the next band lies 0.74 eV higher. Among the states within 0.1 eV of the edge, that vertical distance falls to about 0.53 eV.", "Holes, whose edge lies at a point near k = (0.15, 0, −0.19): 0.81 mₑ at 4° from the normal to the bc plane, 1.51 along b and 1.91 at 4° from c, with a harmonic mean of 1.24. Their density-of-states mass, with all bands and valleys, is 2.92 mₑ. At the edge's own wavevector, the next band lies 0.22 eV lower. Among the states within 0.1 eV of the edge, that vertical distance falls to about 0.02 eV.", "Each run chooses its own uniform k-mesh, which here has 180 points, so part of any difference from another run may be the mesh's."], "run_times": {"this_calculation": ["BoltzTraP2, band interpolation and Boltzmann transport (12 atoms, 6 bands, 536 irreducible k-points): 6 s on 4 vCPUs (Intel Xeon)."]}}], "run_times": {"this_property": ["Our DFT code, r²SCAN+rVV10 single point with band energies, 6 runs (12 atoms, 80 k-points): from 6 s (bands at 2 k-points) to 38 s (bands at 320 k-points) on 16 vCPUs (AMD EPYC), summing to 2.3 min.", "BoltzTraP2, band interpolation and Boltzmann transport (12 atoms, 6 bands, 538 irreducible k-points): 6 s on 4 vCPUs (Intel Xeon).", "Together these used 37 vCPU-minutes."]}}